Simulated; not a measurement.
{"material": "amorphous SiO₂/largely crystalline HfO₂ with an oxide layer of Lu, at 3.6×10¹⁴ cations/cm²", "family": "thinner and thicker dipole layers between amorphous silica and largely crystalline hafnia", "design": {"dopant": "Lu", "codopant": null, "share": 50, "cations": 4}, "added_cations_1e14_per_cm2": {"Lu": 3.63}, "method": "Learned potentials made this structure. NEP89 quenched the two films, and PET-MAD relaxed them, and then, with every mass set to 25 u, melted the middle of the stack at 5000 K, held it at 3200 K for 4.5 ps, cooled it to 1400 K in 9 ps and then to 100 K, and relaxed it. r²SCAN at 500 eV (PAW, Γ point, dipole correction) then relaxed it for up to 12 steps, towards 0.12 eV/Å. Atoms tagged 0 stayed where the potentials put them, and those tagged 2 moved as one body. The undoped stacks' and crystalline oxides' values were calculated beforehand in the DFT code, with the same PAW files. A threshold shift is the vacuum step of a blank, which is the same stack with a layer of HfO₂, less this stack's. The blank's layer has as many cations as this one. What HSE06 adds to the blank is taken from a blank with eight. No cell was tested for whether bonds still join the silica to the hafnia.", "check_against_measurements": "At this dose the method failed its check. With La, Al and Y, mean shifts from the blank were 0.165 V off, where predicting no shift gives 0.166, though the three came out in the measured order. From the stack with no layer, which wasn't the check's zero, they were 0.05 V off. The measured values were interpolated or scaled from other doses, and the other elements and quantities are unchecked at this one. No measured shift was compared for Lu.", "limits": "There is no silicon channel, gate metal or fixed charge, and the layer was put at the interface by hand. The potentials have no explicit long-range electrostatics. PET-MAD's energies favour large dipoles more than r²SCAN's do, so it probably exaggerates differences between layers. The slab's free faces can set its gap. The melt's height is fixed by an assumed volume for each oxide, which the added thickness mostly repeats.", "note": "This is one small glass. Its step scatters from glass to glass by 0.6 to 1.2 V, depending on the layer, so only the mean of many is a prediction. A state's shares are as the DFT code divides it among the atoms, and another division would give other shares.", "zero_of_the_shifts": "The blank only adds HfO₂ to HfO₂, which should shift nothing, yet its vacuum step lies 0.21 ± 0.05 V from that of the stack with no layer, for an unknown cause. So the zero of these shifts is unsure by about that much, and those from the blank were mostly more negative than the measured ones. This layer's mean shift is negative from the blank and positive from the stack with no layer, so the calculation doesn't show which way it moves a threshold.", "threshold_shift_of_all_cells_V": {"mean": -0.047, "standard_error": 0.087, "cells": 128, "mean_from_the_stack_with_no_layer": 0.166}, "r2SCAN": {"vacuum_step_hafnia_less_silica_eV": -1.371, "slab_gap_eV": 3.868, "highest_filled_state_shares": {"Si": 0.02, "O": 0.91, "Hf": 0.01, "Lu": 0.06}, "lowest_empty_state_shares": {"Si": 0.0, "O": 0.38, "Hf": 0.61, "Lu": 0.0}, "threshold_shift_V": -0.602, "largest_force_left_eV_per_angstrom": 0.084, "dopants": {"Lu": {"effective_coordination_number": 4.87, "oxygen_bond_angstrom": 2.175, "share_of_its_oxygens_on_Si": 0.35, "share_of_its_oxygens_on_Hf": 0.71}}, "Si_O_Si_bridges": 42, "oxygens_on_one_Si": 12, "O_O_bonds": 0}, "structure_from_the_learned_potentials": {"cell_angstrom": [10.5, 10.5, 28.0], "elements": "Si O O O O O Si Si Si O O Si O O O O Si O Si O O Si Si O O O Si O O Si O O Si Si O Si O Si O O Si Si Si O O O O O Si O O O O O O O O O Si O O O Si O Si O Si O O O Si O Hf Hf Hf O O O O O O O O O O O O Hf Hf Hf O O Hf Hf Hf O Hf Hf O Hf Hf O O O O O Hf O O O Hf Hf O Hf O O O Hf O Hf O O O O O O O O Hf O O O O O O Hf Hf Hf O Hf O O O O O O O Lu O O Lu O Lu Lu", "tags": "1110001011101001010110000001010001111000110010010101001010110110100101012222112221122111111211222121212111221111211122122111122222122121222111221111111111", "positions_angstrom": [[9.385, 5.906, 11.369], [8.966, 5.336, 9.938], [4.258, 0.136, 9.879], [1.648, 9.165, 5.711], [3.771, 7.743, 5.334], [7.476, 1.032, 5.974], [4.395, 5.359, 15.691], [8.667, 5.42, 8.388], [6.67, 4.932, 11.797], [0.364, 2.769, 11.445], [6.712, 3.758, 10.674], [5.131, 8.196, 6.121], [0.457, 0.561, 13.063], [7.151, 5.95, 8.268], [3.136, 3.356, 7.277], [6.005, 6.282, 11.217], [9.757, 3.975, 6.365], [8.235, 5.178, 12.332], [4.71, 3.02, 7.249], [4.603, 2.391, 11.252], [1.787, 4.18, 9.599], [0.182, 9.459, 6.328], [2.316, 7.725, 6.03], [6.136, 0.165, 7.997], [9.752, 8.157, 5.99], [8.655, 4.036, 7.554], [6.038, 0.501, 6.437], [2.256, 1.065, 11.231], [9.465, 2.635, 5.56], [1.26, 4.092, 11.164], [4.958, 1.707, 6.311], [1.26, 6.576, 5.611], [10.224, 6.617, 6.175], [3.811, 0.895, 11.24], [3.497, 5.43, 14.346], [5.833, 2.517, 10.171], [4.74, 8.193, 12.513], [5.891, 5.716, 7.279], [1.317, 1.88, 8.578], [0.708, 3.971, 7.082], [5.831, 10.305, 9.549], [2.735, 4.077, 13.818], [0.189, 0.71, 8.737], [9.818, 6.382, 7.747], [8.532, 9.384, 13.476], [0.458, 9.828, 7.903], [9.933, 0.17, 5.612], [6.622, 1.092, 10.28], [9.016, 1.282, 6.328], [1.591, 3.58, 14.86], [6.062, 6.858, 6.105], [10.441, 0.45, 10.316], [9.345, 1.273, 7.949], [4.539, 5.926, 8.17], [3.879, 7.534, 10.046], [2.402, 7.455, 7.64], [9.184, 7.456, 11.675], [9.585, 5.311, 5.437], [0.682, 1.162, 11.608], [2.479, 4.185, 12.229], [4.741, 8.423, 7.691], [4.449, 0.359, 12.589], [9.371, 8.058, 13.211], [5.104, 2.772, 8.793], [5.181, 7.743, 11.071], [5.697, 9.625, 5.614], [1.774, 3.389, 8.148], [0.376, 5.381, 11.597], [5.662, 4.224, 6.679], [6.22, 4.302, 13.233], [3.788, 7.325, 8.447], [6.134, 8.859, 10.229], [4.38, 4.52, 22.227], [7.88, 9.773, 22.245], [6.129, 1.856, 21.13], [7.88, 0.741, 20.852], [4.118, 3.933, 16.391], [8.202, 1.07, 16.829], [6.131, 8.479, 22.614], [4.381, 3.268, 20.642], [7.883, 8.522, 20.659], [4.189, 1.626, 17.277], [3.772, 2.822, 14.073], [6.127, 5.668, 22.659], [6.126, 0.422, 22.666], [5.98, 5.697, 15.55], [6.402, 6.849, 18.973], [4.252, 0.102, 18.641], [6.101, 7.504, 17.008], [7.732, 5.312, 14.591], [2.308, 9.716, 18.101], [4.38, 0.74, 20.845], [1.02, 9.681, 14.528], [0.933, 5.526, 18.672], [4.379, 9.775, 22.242], [0.879, 0.742, 20.845], [0.879, 4.522, 22.232], [7.78, 5.326, 18.711], [4.382, 8.52, 20.658], [8.054, 0.164, 18.556], [7.878, 4.52, 22.23], [2.416, 6.941, 19.049], [2.629, 0.425, 22.663], [9.9, 9.575, 18.521], [8.017, 6.405, 16.922], [2.46, 4.272, 18.422], [2.631, 7.11, 21.139], [9.626, 3.228, 22.605], [9.649, 4.387, 18.197], [0.824, 6.86, 17.073], [4.266, 3.441, 18.379], [2.687, 7.924, 17.246], [9.632, 8.481, 22.615], [9.532, 7.929, 17.305], [8.566, 3.803, 15.339], [0.966, 1.631, 16.891], [7.88, 5.996, 20.847], [9.629, 1.859, 21.134], [6.012, 0.607, 14.66], [9.631, 7.112, 21.14], [2.631, 5.669, 22.66], [4.13, 6.547, 16.776], [9.591, 1.586, 19.001], [2.689, 0.46, 14.849], [2.685, 1.516, 19.145], [2.631, 3.229, 22.597], [0.875, 3.268, 20.648], [9.631, 0.424, 22.666], [2.63, 1.858, 21.128], [7.879, 3.269, 20.645], [8.88, 6.892, 14.286], [9.629, 5.669, 22.66], [0.881, 5.993, 20.846], [7.635, 8.986, 17.39], [0.88, 8.519, 20.658], [0.871, 0.525, 18.603], [0.88, 9.775, 22.241], [6.13, 7.111, 21.138], [6.128, 3.227, 22.599], [2.721, 2.11, 15.816], [6.112, 8.461, 15.266], [9.587, 6.795, 19.069], [4.381, 5.994, 20.841], [2.63, 8.481, 22.612], [6.159, 4.149, 18.439], [2.593, 8.53, 15.311], [6.127, 0.818, 19.031], [9.555, 2.739, 16.845], [0.479, 8.237, 13.35], [4.663, 8.914, 17.646], [4.488, 9.42, 14.221], [10.106, 9.282, 15.872], [7.656, 9.985, 15.266], [5.541, 2.097, 13.379]]}, "structure_after_r2SCAN": {"cell_angstrom": [10.5, 10.5, 28.0], "elements": "Si O O O O O Si Si Si O O Si O O O O Si O Si O O Si Si O O O Si O O Si O O Si Si O Si O Si O O Si Si Si O O O O O Si O O O O O O O O O Si O O O Si O Si O Si O O O Si O Hf Hf Hf O O O O O O O O O O O O Hf Hf Hf O O Hf Hf Hf O Hf Hf O Hf Hf O O O O O Hf O O O Hf Hf O Hf O O O Hf O Hf O O O O O O O O Hf O O O O O O Hf Hf Hf O Hf O O O O O O O Lu O O Lu O Lu Lu", "tags": "1110001011101001010110000001010001111000110010010101001010110110100101012222112221122111111211222121212111221111211122122111122222122121222111221111111111", "positions_angstrom": [[9.405, 5.977, 11.318], [8.987, 5.312, 9.928], [4.242, 0.182, 9.867], [1.648, 9.165, 5.711], [3.771, 7.743, 5.334], [7.476, 1.032, 5.974], [4.439, 5.484, 15.578], [8.667, 5.42, 8.388], [6.694, 5.001, 11.781], [0.352, 2.862, 11.383], [6.726, 3.799, 10.68], [5.131, 8.196, 6.121], [0.404, 0.736, 13.059], [7.151, 5.95, 8.268], [3.136, 3.356, 7.277], [6.025, 6.339, 11.194], [9.757, 3.975, 6.365], [8.262, 5.269, 12.301], [4.71, 3.02, 7.249], [4.585, 2.46, 11.218], [1.791, 4.228, 9.559], [0.182, 9.459, 6.328], [2.316, 7.725, 6.03], [6.136, 0.165, 7.997], [9.752, 8.157, 5.99], [8.655, 4.036, 7.554], [6.038, 0.501, 6.437], [2.248, 1.133, 11.249], [9.465, 2.635, 5.56], [1.264, 4.176, 11.117], [4.958, 1.707, 6.311], [1.26, 6.576, 5.611], [10.224, 6.617, 6.175], [3.804, 0.962, 11.22], [3.557, 5.536, 14.223], [5.84, 2.564, 10.169], [4.726, 8.236, 12.488], [5.891, 5.716, 7.279], [1.317, 1.88, 8.578], [0.708, 3.971, 7.082], [5.82, 10.345, 9.552], [2.776, 4.181, 13.731], [0.189, 0.71, 8.737], [9.818, 6.382, 7.747], [8.514, 9.526, 13.282], [0.458, 9.828, 7.903], [9.933, 0.17, 5.612], [6.612, 1.132, 10.286], [9.016, 1.282, 6.328], [1.636, 3.704, 14.78], [6.062, 6.858, 6.105], [10.44, 0.488, 10.32], [9.345, 1.273, 7.949], [4.539, 5.926, 8.17], [3.873, 7.547, 10.042], [2.402, 7.455, 7.64], [9.178, 7.538, 11.532], [9.585, 5.311, 5.437], [0.667, 1.264, 11.581], [2.506, 4.254, 12.147], [4.741, 8.423, 7.691], [4.489, 0.429, 12.545], [9.37, 8.204, 13.042], [5.104, 2.772, 8.793], [5.174, 7.781, 11.052], [5.697, 9.625, 5.614], [1.774, 3.389, 8.148], [0.401, 5.477, 11.562], [5.662, 4.224, 6.679], [6.259, 4.386, 13.22], [3.788, 7.325, 8.447], [6.122, 8.897, 10.216], [4.412, 4.684, 22.087], [7.912, 9.936, 22.106], [6.162, 2.019, 20.991], [7.912, 0.904, 20.713], [4.156, 4.065, 16.284], [8.257, 1.205, 16.68], [6.164, 8.642, 22.475], [4.413, 3.431, 20.502], [7.916, 8.686, 20.52], [4.22, 1.736, 17.131], [3.808, 2.916, 13.979], [6.16, 5.831, 22.52], [6.159, 0.585, 22.527], [6.022, 5.813, 15.47], [6.445, 6.986, 18.842], [4.29, 0.233, 18.507], [6.126, 7.629, 16.887], [7.8, 5.475, 14.539], [2.344, 9.856, 17.986], [4.412, 0.903, 20.705], [1.029, 9.788, 14.411], [0.964, 5.672, 18.554], [4.412, 9.938, 22.102], [0.912, 0.905, 20.706], [0.912, 4.685, 22.093], [7.812, 5.453, 18.596], [4.414, 8.683, 20.519], [8.09, 0.318, 18.411], [7.911, 4.684, 22.091], [2.445, 7.091, 18.92], [2.662, 0.588, 22.523], [9.931, 9.722, 18.378], [8.058, 6.527, 16.779], [2.507, 4.439, 18.309], [2.664, 7.274, 21.0], [9.659, 3.392, 22.466], [9.683, 4.532, 18.077], [0.846, 7.004, 16.957], [4.292, 3.559, 18.246], [2.709, 8.059, 17.121], [9.665, 8.644, 22.476], [9.556, 8.063, 17.187], [8.681, 3.961, 15.204], [1.0, 1.728, 16.759], [7.913, 6.159, 20.707], [9.661, 2.022, 20.995], [6.035, 0.71, 14.615], [9.664, 7.275, 21.001], [2.664, 5.832, 22.52], [4.145, 6.686, 16.64], [9.629, 1.737, 18.863], [2.711, 0.551, 14.733], [2.724, 1.679, 19.003], [2.663, 3.392, 22.458], [0.908, 3.432, 20.509], [9.663, 0.587, 22.527], [2.662, 2.021, 20.989], [7.912, 3.432, 20.506], [8.919, 7.064, 14.154], [9.662, 5.832, 22.521], [0.914, 6.157, 20.706], [7.66, 9.122, 17.279], [0.912, 8.682, 20.519], [0.914, 0.659, 18.491], [0.912, 9.939, 22.102], [6.163, 7.274, 20.999], [6.161, 3.39, 22.46], [2.756, 2.194, 15.695], [6.181, 8.559, 15.141], [9.611, 6.946, 18.94], [4.414, 6.157, 20.702], [2.662, 8.644, 22.473], [6.19, 4.292, 18.32], [2.582, 8.624, 15.191], [6.16, 0.971, 18.895], [9.621, 2.866, 16.724], [0.48, 8.413, 13.162], [4.691, 9.06, 17.488], [4.502, 9.505, 14.163], [10.092, 9.408, 15.721], [7.706, 10.085, 15.137], [5.602, 2.185, 13.31]]}, "run_times": ["melt and quench of 2 cells with the learned potential PET-MAD, 64 runs (154 atoms): 1,735 to 4,875 s each on 4 vCPUs (AMD EPYC, Intel Xeon).", "r²SCAN relaxation, 128 runs (154 atoms): 93 to 988 s each on 16 vCPUs (AMD EPYC, Intel Xeon).", "HSE06 single point, 4 runs (154 atoms): 385 to 633 s each on 16 vCPUs (AMD EPYC, Intel Xeon)."]}